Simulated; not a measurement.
{"formula": "Ag2CuAsSe4", "space_group": "I-4", "property": "lattice thermal conductivity", "of": {"temperature_K": 300}, "method": {"name": "harmonic phonons by finite displacements in r²SCAN+rVV10", "program": "Our DFT code for the forces and phonopy 4.13 for the interpolation, with our own scripts for the force constants and sums", "known_error": "In our tests of r²SCAN, 11 of 136 crystals with a measured structure had an imaginary mode, and in 7 crystals whose lowest mode was at 20i to 73i cm⁻¹, VASP's lay within 9 cm⁻¹ of it."}, "notes": ["The electrons are smeared by 0.15 eV, which weakens any anomaly that comes from the Fermi surface.", "In a metal an imaginary mode can depend on the functional: in our test on a compound without moments, one of about 70i cm⁻¹ in r²SCAN was a real 75 in PBEsol.", "The k-points can move a metal's low modes far: in our tests a denser mesh raised one by half in one metal, and made a large imaginary one real in another.", "The remaining notes are on the crystal's structure and ground state.", "r²SCAN+rVV10 puts Cu's and Ag's filled d levels too high, so such a compound's gap is typically 0.6 to 1.1 eV too narrow, and can close."], "values": {"conductivity_W_per_m_K": null}, "structure": {"cell": {"a": 5.946, "c": 10.825}, "sites": [["Ag", "2a", 0, 0, 0], ["Ag", "2c", 0, 0.5, 0.25], ["Cu", "2b", 0, 0, 0.5], ["As", "2d", 0, 0.5, 0.75], ["Se", "8g", 0.214, 0.2524, 0.622]], "relaxed_in": "r²SCAN+rVV10", "starting_structure": "a calculated one from the Alexandria database"}, "ground_state": {"method": "r²SCAN+rVV10", "program": "our DFT code", "energy_above_hull_meV_per_atom": 35, "magnetic_order": "none"}, "notes_on_the_results": {"notes": ["No conductivity was calculated, since the Boltzmann equation needs every phonon to be real.", "There are imaginary modes at 1 of the 4 wavevectors that were calculated. The lowest calculated mode is 18i cm⁻¹ at Γ. It has 58% of its kinetic energy on Ag and 34% on Se, and moves the atoms mostly perpendicular to c. Ag moves furthest. So the crystal, as calculated, would probably distort at 0 K, unless zero-point motion prevents it. Heat can make such a structure stable, which harmonic phonons can't show."]}, "run_times": {"this_property": ["Our DFT code, r²SCAN+rVV10 single point, 106 runs: from 18 s (8 atoms, 576 k-points) to 4.4 min (16 atoms, 576 k-points) on 16 vCPUs, summing to 3.3 h.", "phonopy, phonon spectrum and thermal properties from given force constants (8 atoms): 2 s on 4 vCPUs (AMD EPYC).", "phonopy, phonon density of states from given force constants (8 atoms): 1 s on 4 vCPUs (AMD EPYC).", "Together these used 53 vCPU-hours."]}}